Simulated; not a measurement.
{"material": "amorphous SiO₂/largely crystalline HfO₂ with an oxide layer of Ge, at 3.6×10¹⁴ cations/cm²", "family": "thinner and thicker dipole layers between amorphous silica and largely crystalline hafnia", "design": {"dopant": "Ge", "codopant": null, "share": 50, "cations": 4}, "added_cations_1e14_per_cm2": {"Ge": 3.63}, "method": "Learned potentials made this structure. NEP89 quenched the two films, and PET-MAD relaxed them, and then, with every mass set to 25 u, melted the middle of the stack at 5000 K, held it at 3200 K for 4.5 ps, cooled it to 1400 K in 9 ps and then to 100 K, and relaxed it. r²SCAN at 500 eV (PAW, Γ point, dipole correction) then relaxed it for up to 12 steps, towards 0.12 eV/Å. Atoms tagged 0 stayed where the potentials put them, and those tagged 2 moved as one body. The undoped stacks' and crystalline oxides' values were calculated beforehand in the DFT code, with the same PAW files. A threshold shift is the vacuum step of a blank, which is the same stack with a layer of HfO₂, less this stack's. The blank's layer has as many cations as this one. What HSE06 adds to the blank is taken from a blank with eight. No cell was tested for whether bonds still join the silica to the hafnia.", "check_against_measurements": "At this dose the method failed its check. With La, Al and Y, mean shifts from the blank were 0.165 V off, where predicting no shift gives 0.166, though the three came out in the measured order. From the stack with no layer, which wasn't the check's zero, they were 0.05 V off. The measured values were interpolated or scaled from other doses, and the other elements and quantities are unchecked at this one. No measured shift was compared for Ge.", "limits": "There is no silicon channel, gate metal or fixed charge, and the layer was put at the interface by hand. The potentials have no explicit long-range electrostatics. PET-MAD's energies favour large dipoles more than r²SCAN's do, so it probably exaggerates differences between layers. The slab's free faces can set its gap. The melt's height is fixed by an assumed volume for each oxide, which the added thickness mostly repeats.", "note": "This is one small glass. Its step scatters from glass to glass by 0.6 to 1.2 V, depending on the layer, so only the mean of many is a prediction. A state's shares are as the DFT code divides it among the atoms, and another division would give other shares.", "zero_of_the_shifts": "The blank only adds HfO₂ to HfO₂, which should shift nothing, yet its vacuum step lies 0.21 ± 0.05 V from that of the stack with no layer, for an unknown cause. So the zero of these shifts is unsure by about that much, and those from the blank were mostly more negative than the measured ones.", "threshold_shift_of_all_cells_V": {"mean": 0.013, "standard_error": 0.075, "cells": 125, "mean_from_the_stack_with_no_layer": 0.232}, "left_out_of_the_mean_because": "the gap was under 0.2 eV", "r2SCAN": {"vacuum_step_hafnia_less_silica_eV": -1.693, "slab_gap_eV": 0.022, "highest_filled_state_shares": {"Si": 0.01, "O": 0.63, "Hf": 0.03, "Ge": 0.33}, "lowest_empty_state_shares": {"Si": 0.0, "O": 0.92, "Hf": 0.04, "Ge": 0.04}, "threshold_shift_V": 0.626, "largest_force_left_eV_per_angstrom": 0.104, "dopants": {"Ge": {"effective_coordination_number": 3.47, "oxygen_bond_angstrom": 1.761, "share_of_its_oxygens_on_Si": 0.33, "share_of_its_oxygens_on_Hf": 0.5}}, "Si_O_Si_bridges": 44, "oxygens_on_one_Si": 8, "O_O_bonds": 0}, "structure_from_the_learned_potentials": {"cell_angstrom": [10.5, 10.5, 28.0], "elements": "Si Si Si O O Si O Si O O O O O Si O Si O Si O O O Si O O Si O O O O O Si Si Si O Si Si O Si O O O O Si O Si O O O O O Si Si O O O Si Si O O O Si O O Si O O O O O O O O Hf O O O Hf O O O O O O O O O O O Hf Hf O O O O Hf O Hf Hf Hf Hf Hf O O O O Hf O Hf O Hf Hf O O O O Hf O O Hf O Hf Hf Hf O O Hf Hf O Hf Hf O O O O Hf O O O O O O O O O O Ge O O O Ge O O O O Ge Ge", "tags": "100000100111101010100010000011111100110000011010001111111110111101101000122212212212222111111221112121211212122211211122211221112212212111221221111111111111", "positions_angstrom": [[5.472, 5.777, 13.074], [4.351, 6.326, 8.888], [2.448, 8.462, 8.039], [2.838, 4.144, 6.199], [7.627, 9.33, 5.341], [5.653, 1.527, 7.788], [5.325, 0.501, 8.969], [7.677, 0.293, 6.035], [6.146, 0.677, 6.469], [4.469, 3.445, 10.728], [8.96, 5.544, 12.363], [4.026, 6.177, 10.442], [5.303, 7.379, 12.836], [7.079, 5.138, 6.141], [7.477, 9.874, 11.175], [1.261, 4.443, 6.449], [2.178, 4.474, 10.647], [0.442, 7.311, 6.389], [4.464, 8.939, 10.615], [1.574, 8.473, 6.655], [0.241, 3.421, 5.647], [9.214, 2.897, 5.964], [8.043, 3.846, 10.522], [8.537, 1.519, 5.305], [8.112, 7.9, 5.971], [5.745, 7.101, 8.729], [7.882, 7.853, 7.592], [10.353, 6.924, 7.84], [0.039, 3.348, 10.32], [8.59, 7.825, 15.206], [0.08, 7.46, 9.363], [8.956, 9.19, 11.356], [7.87, 5.295, 11.224], [0.255, 6.038, 10.122], [7.291, 6.694, 8.581], [4.309, 4.074, 6.877], [5.252, 9.887, 12.826], [6.538, 0.181, 12.237], [3.362, 9.729, 8.387], [4.557, 2.524, 7.19], [8.149, 4.062, 5.58], [8.451, 0.153, 7.453], [8.473, 1.536, 8.322], [9.496, 8.479, 9.993], [4.122, 10.253, 9.719], [7.405, 5.312, 7.733], [1.451, 8.326, 9.317], [3.285, 7.091, 7.953], [7.002, 2.208, 8.391], [9.685, 7.836, 5.537], [4.45, 8.602, 12.23], [9.151, 2.713, 10.812], [7.92, 6.419, 10.024], [3.99, 5.122, 12.747], [9.084, 2.315, 12.368], [8.537, 1.767, 13.802], [4.422, 2.027, 11.501], [8.96, 1.404, 9.851], [3.204, 7.801, 15.361], [4.376, 4.826, 8.312], [3.656, 4.775, 11.186], [6.388, 5.285, 11.835], [5.963, 1.504, 11.523], [0.866, 4.577, 9.719], [0.984, 4.418, 8.068], [3.511, 0.91, 10.692], [3.921, 2.313, 12.995], [9.368, 2.627, 7.562], [7.427, 0.585, 13.527], [7.318, 6.586, 5.407], [1.026, 5.926, 5.811], [5.529, 4.662, 5.952], [1.34, 10.1, 18.625], [3.817, 6.386, 20.873], [6.304, 1.14, 22.632], [3.817, 9.886, 20.875], [3.814, 1.06, 17.28], [6.347, 6.386, 20.675], [1.1, 6.382, 20.696], [7.715, 6.16, 17.185], [6.304, 4.637, 22.629], [3.505, 1.132, 22.693], [10.372, 1.027, 18.942], [8.744, 8.134, 22.695], [1.059, 4.633, 22.652], [6.304, 8.142, 22.625], [9.074, 2.879, 20.881], [1.103, 6.426, 14.061], [6.649, 10.03, 18.526], [3.819, 8.284, 17.227], [5.055, 8.23, 19.07], [5.474, 4.663, 19.053], [6.206, 5.398, 14.456], [6.346, 9.893, 20.671], [2.356, 6.383, 22.276], [9.366, 5.19, 14.992], [8.904, 7.784, 17.357], [9.615, 6.832, 13.749], [10.192, 1.131, 21.175], [6.183, 6.529, 18.517], [7.597, 9.884, 22.26], [5.117, 9.938, 17.072], [1.101, 9.884, 20.695], [2.365, 7.929, 18.585], [7.848, 3.62, 17.487], [2.356, 2.882, 22.275], [8.771, 8.152, 12.544], [10.189, 4.631, 21.178], [2.417, 9.895, 16.968], [7.597, 6.384, 22.262], [2.356, 9.883, 22.276], [9.073, 9.882, 20.879], [10.304, 8.194, 18.906], [1.716, 0.952, 13.132], [6.349, 2.882, 20.673], [9.596, 2.832, 18.279], [10.256, 4.614, 19.074], [7.559, 8.144, 18.838], [7.597, 2.88, 22.262], [3.504, 8.133, 22.692], [4.935, 4.636, 21.156], [1.102, 6.351, 18.503], [6.255, 2.803, 18.495], [1.101, 2.877, 20.693], [3.82, 2.884, 20.877], [7.617, 4.609, 15.663], [0.866, 4.784, 15.744], [2.584, 1.071, 18.843], [4.934, 8.137, 21.154], [4.936, 1.136, 21.156], [2.887, 8.437, 12.635], [1.06, 8.135, 22.653], [8.743, 4.63, 22.693], [0.023, 3.225, 16.659], [10.19, 8.134, 21.178], [5.123, 2.575, 16.969], [7.879, 9.569, 16.803], [2.986, 1.594, 15.59], [1.06, 1.135, 22.653], [8.746, 1.13, 22.694], [0.59, 8.909, 14.111], [9.074, 6.383, 20.883], [3.503, 4.635, 22.691], [7.716, 1.293, 18.569], [7.877, 2.874, 14.719], [2.084, 7.91, 14.112], [2.084, 5.202, 17.246], [9.758, 0.916, 14.478], [0.022, 6.616, 16.837], [0.314, 0.015, 13.404], [5.046, 6.754, 16.972], [5.202, 1.061, 19.074], [10.098, 10.253, 11.828], [1.697, 3.693, 14.3], [7.154, 9.024, 15.191], [2.541, 2.204, 14.073]]}, "structure_after_r2SCAN": {"cell_angstrom": [10.5, 10.5, 28.0], "elements": "Si Si Si O O Si O Si O O O O O Si O Si O Si O O O Si O O Si O O O O O Si Si Si O Si Si O Si O O O O Si O Si O O O O O Si Si O O O Si Si O O O Si O O Si O O O O O O O O Hf O O O Hf O O O O O O O O O O O Hf Hf O O O O Hf O Hf Hf Hf Hf Hf O O O O Hf O Hf O Hf Hf O O O O Hf O O Hf O Hf Hf Hf O O Hf Hf O Hf Hf O O O O Hf O O O O O O O O O O Ge O O O Ge O O O O Ge Ge", "tags": "100000100111101010100010000011111100110000011010001111111110111101101000122212212212222111111221112121211212122211211122211221112212212111221221111111111111", "positions_angstrom": [[5.495, 5.69, 13.065], [4.351, 6.326, 8.888], [2.448, 8.462, 8.039], [2.838, 4.144, 6.199], [7.627, 9.33, 5.341], [5.653, 1.527, 7.788], [5.341, 0.496, 8.975], [7.677, 0.293, 6.035], [6.146, 0.677, 6.469], [4.491, 3.395, 10.756], [8.984, 5.483, 12.302], [4.054, 6.153, 10.454], [5.367, 7.301, 12.834], [7.079, 5.138, 6.141], [7.485, 9.82, 11.143], [1.261, 4.443, 6.449], [2.208, 4.438, 10.62], [0.442, 7.311, 6.389], [4.524, 8.909, 10.598], [1.574, 8.473, 6.655], [0.241, 3.421, 5.647], [9.214, 2.897, 5.964], [8.061, 3.78, 10.502], [8.537, 1.519, 5.305], [8.112, 7.9, 5.971], [5.745, 7.101, 8.729], [7.882, 7.853, 7.592], [10.353, 6.924, 7.84], [0.069, 3.321, 10.345], [8.578, 7.746, 15.166], [0.106, 7.428, 9.357], [8.956, 9.125, 11.334], [7.867, 5.226, 11.18], [0.283, 6.014, 10.128], [7.291, 6.694, 8.581], [4.309, 4.074, 6.877], [5.305, 9.789, 12.841], [6.564, 0.107, 12.219], [3.362, 9.729, 8.387], [4.557, 2.524, 7.19], [8.149, 4.062, 5.58], [8.451, 0.153, 7.453], [8.473, 1.536, 8.322], [9.491, 8.408, 9.989], [4.148, 10.227, 9.71], [7.405, 5.312, 7.733], [1.462, 8.312, 9.326], [3.285, 7.091, 7.953], [7.002, 2.208, 8.391], [9.685, 7.836, 5.537], [4.51, 8.512, 12.194], [9.182, 2.664, 10.8], [7.897, 6.385, 10.032], [4.0, 5.073, 12.747], [9.108, 2.242, 12.362], [8.602, 1.654, 13.782], [4.454, 1.978, 11.522], [8.98, 1.367, 9.842], [3.19, 7.654, 15.3], [4.376, 4.826, 8.312], [3.676, 4.737, 11.172], [6.407, 5.18, 11.841], [6.001, 1.463, 11.576], [0.882, 4.548, 9.711], [0.984, 4.418, 8.068], [3.551, 0.858, 10.722], [3.969, 2.232, 13.037], [9.368, 2.627, 7.562], [7.482, 0.455, 13.528], [7.318, 6.586, 5.407], [1.026, 5.926, 5.811], [5.529, 4.662, 5.952], [1.265, 9.815, 18.586], [3.762, 6.228, 20.835], [6.249, 0.982, 22.594], [3.762, 9.728, 20.837], [3.771, 0.872, 17.219], [6.292, 6.228, 20.637], [1.045, 6.224, 20.658], [7.692, 5.988, 17.157], [6.248, 4.48, 22.591], [3.45, 0.974, 22.655], [10.346, 0.878, 18.85], [8.689, 7.976, 22.657], [1.004, 4.475, 22.614], [6.249, 7.985, 22.587], [9.019, 2.721, 20.843], [1.103, 6.294, 13.993], [6.545, 9.787, 18.505], [3.794, 8.088, 17.158], [5.031, 8.084, 19.003], [5.44, 4.49, 18.996], [6.233, 5.288, 14.447], [6.291, 9.735, 20.633], [2.301, 6.225, 22.238], [9.344, 5.115, 14.943], [8.867, 7.628, 17.308], [9.621, 6.73, 13.668], [10.136, 0.973, 21.138], [6.152, 6.345, 18.485], [7.542, 9.726, 22.222], [5.063, 9.749, 16.983], [1.046, 9.726, 20.657], [2.316, 7.803, 18.532], [7.816, 3.415, 17.475], [2.301, 2.724, 22.237], [8.759, 8.127, 12.564], [10.134, 4.473, 21.14], [2.354, 9.719, 16.911], [7.542, 6.226, 22.224], [2.301, 9.725, 22.238], [9.018, 9.724, 20.841], [10.271, 8.111, 18.838], [1.756, 0.832, 13.059], [6.294, 2.724, 20.635], [9.601, 2.747, 18.24], [10.227, 4.499, 19.026], [7.532, 7.97, 18.783], [7.542, 2.722, 22.224], [3.449, 7.975, 22.654], [4.88, 4.478, 21.118], [1.064, 6.184, 18.472], [6.191, 2.649, 18.45], [1.046, 2.72, 20.655], [3.764, 2.727, 20.839], [7.63, 4.468, 15.627], [0.851, 4.681, 15.688], [2.52, 0.867, 18.81], [4.879, 7.979, 21.116], [4.882, 0.978, 21.118], [2.942, 8.326, 12.586], [1.005, 7.977, 22.615], [8.688, 4.472, 22.655], [-0.01, 3.136, 16.614], [10.135, 7.976, 21.14], [5.035, 2.42, 16.926], [7.846, 9.477, 16.782], [2.877, 1.384, 15.551], [1.006, 0.977, 22.615], [8.692, 0.972, 22.656], [0.628, 8.783, 14.039], [9.019, 6.225, 20.845], [3.448, 4.477, 22.653], [7.594, 1.052, 18.628], [7.933, 2.724, 14.736], [2.107, 7.76, 14.017], [2.062, 5.077, 17.216], [9.814, 0.782, 14.451], [-0.014, 6.479, 16.814], [0.356, -0.105, 13.34], [4.997, 6.55, 16.944], [5.107, 0.885, 19.014], [10.111, 10.182, 11.787], [1.698, 3.556, 14.293], [7.282, 9.034, 15.113], [2.54, 2.079, 14.023]]}, "run_times": ["melt and quench of 2 cells with the learned potential PET-MAD, 64 runs (156 atoms): 2,518 to 5,607 s each on 4 vCPUs (AMD EPYC, Intel Xeon).", "r²SCAN relaxation, 128 runs (156 atoms): 89 to 1,239 s each on 16 vCPUs (AMD EPYC, Intel Xeon).", "HSE06 single point, 3 runs (156 atoms): 444 to 1,556 s each on 16 vCPUs (AMD EPYC, Intel Xeon)."]}